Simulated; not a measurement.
{"formula": "GeSi2O6", "space_group": "C2/c", "property": "point defect", "of": {"defect": "Sb on Ge's site"}, "method": {"name": "r²SCAN supercell at one k-point, searched from several starting structures in PBEsol, relaxed in VASP, given its energies by single points in our DFT code, corrected for its size, and set against HSE06's band edges", "program": "VASP 6.6.1 for the supercells' structures, with our DFT code for their energies, our DFT code for the band edges and the permittivity, and pydefect 0.10.1 for the correction", "known_error": "Twenty donors' levels were 0.15 eV from measured ones on average, but the seven deeper than 0.1 eV were 0.4 off and the worst 1.4; formation energies were 0.5 eV off for Schottky and Frenkel pairs, nearly all in halides, and a like calculation of neutral oxygen vacancies was 0.8 eV off. All those tests but the oxygen vacancies' had VASP's energies for the supercells, and not our DFT code's. The cells weren't relaxed again in our DFT code, which would usually change the energies only slightly. A capture's relaxation and emission peak are more sensitive to that."}, "notes": ["Charges from +1 to −1 were calculated, in a supercell of 72 atoms whose images lie 10.5 Å apart. There, at one mean-value k-point, away from Γ, VASP relaxed nine defect structures with PBEsol, and then, with r²SCAN, the best at each charge that the defect held. A relaxation stops, often at its first step in the second functional, once it is predicted to gain under 4 meV more in the first or 8 meV in the second, and that gain is counted. One that runs out of steps may have up to 50 meV left. The size correction (after Kumagai and Oba) uses a static permittivity of 3.7 to 5.1 by axis.", "The remaining notes are on the crystal's structure and ground state.", "The gap in r²SCAN is typically 20 to 30% too narrow, by our tests."], "caution": "Some of these results are doubtful; see the notes after them.", "values": {"host_band_gap_eV": 6.63, "stable_charges": [1, 0, -1], "transition_levels": [{"charges": "+1/0", "above_valence_band_eV": 3.43, "below_conduction_band_eV": 3.2}, {"charges": "0/-1", "above_valence_band_eV": 4.15, "below_conduction_band_eV": 2.48}], "formation_energy_with_fermi_level_at_valence_band_top_eV": {"+1": -1.46, "0": 1.97, "-1": 6.12}, "formation_energy_with_fermi_level_in_mid_gap_eV": 1.86, "growth_for_these_energies": {"favours_the_defect": "most", "chemical_potentials_from_elements_at_0_K_eV": {"Sb": -2.3, "Ge": -3.25}, "in_equilibrium_with": ["the phases into which the crystal would decompose, in its place", "solid GeO₂ from the Materials Project", "solid SbO₂ from the Materials Project"]}, "unpaired_electrons": {"+1": 0, "0": 1, "-1": 0}, "capture_of_a_carrier": {"charge_before": 0, "captures": "hole", "zero_phonon_line_eV": 3.43, "relaxation_energy_eV": 1.58, "mean_phonon_energy_meV": 72, "huang_rhys_factor": 21.8, "classical_barrier_to_nonradiative_capture_eV": 0.54, "emission_peak_if_radiative_eV": 1.85, "emission_width_at_300_K_eV": 0.84}}, "structure": {"cell": {"a": 10.458, "b": 10.718, "c": 5.202, "beta": 120.38}, "sites": [["Ge", "4e", 0, 0.2088, 0.25], ["Si", "8f", 0.2117, 0.4201, 0.2928], ["O", "8f", 0.1145, 0.1161, 0.5543], ["O", "8f", 0.1092, 0.297, 0.1539], ["O", "8f", 0.1745, 0.4807, 0.5319]], "relaxed_in": "r²SCAN", "starting_structure": "a calculated one from the Alexandria database"}, "ground_state": {"method": "r²SCAN", "program": "our DFT code", "energy_above_hull_meV_per_atom": 42, "magnetic_order": "none"}, "notes_on_the_results": {"notes": ["Aligned by the mean electrostatic potential, HSE06's valence-band top lies 0.87 eV below r²SCAN's, and its conduction-band bottom 0.35 eV above r²SCAN's, whose gap is 5.41 eV with the supercell's settings. Unless it is said below, a deep level stays put while those edges move, so its depth changes by that edge's shift.", "The formation energies and levels are from single points in our DFT code with r²SCAN, at the same k-point, on the structures that VASP relaxed: the perfect cell's and the defect's at charges of +1, 0 and −1. The elements' energies are our DFT code's too, as the chemical potentials are. The structures, the spins, the orbitals that decide which states count and the relaxation that follows a capture are VASP's. So are r²SCAN's own gap and band edges above, and the energy by which the perfect crystal traps a carrier, which therefore compares only roughly with the energies here.", "At a charge of +1, it has 4 O at 1.87 Å, where Ge had 4 O at 1.74 Å. At a charge of 0, with one unpaired electron and 81% of the atoms' spin on one Sb and two O, it has 4 O at 1.94 to 2.03 Å, where Ge had 4 O at 1.74 Å, and lies 0.3 Å off the site. At a charge of −1, it has 4 O at 2.02 to 2.16 Å, where Ge had 4 O at 1.74 Å, and lies 0.8 Å off the site, and 2 O atoms have moved 0.7 Å away from the defect's site.", "These energies put the crystal 42 meV per atom above its competing phases of other formulas, so it is taken as level with them, which narrows the chemical potentials' range or fixes them.", "At a charge of 0 the defect can capture a hole from the valence-band top, which frees 3.43 eV. The atoms then move, by 4.4 amu^½ Å in mass-weighted distance, and give 1.58 eV to phonons, so the emission peaks at 1.85 eV. Of that relaxation, 0.36 eV is the correction for the cell's size, mostly for the ions' polarisation beyond it. The motion and its forces are only those within the cell. By the forces that set off that motion, the phonons' mean energy is 72 meV, and so the Huang–Rhys factor is 22. That makes the band 0.79 eV wide at half its height in the cold, and 0.84 eV at 300 K. The two states' parabolas cross 0.54 eV up, which is the classical barrier to capture without light. Any error in HSE06's gap passes into these energies. Stiff modes rule the phonons' mean energy, so the Huang–Rhys factor is a lower bound. The hole is taken from its band's edge, though by this method it first traps itself in this crystal, by 0.71 eV, which would lower the zero-phonon line by as much. In our tests in GaN, this method's emission peaks were 0.15 to 0.9 eV too low.", "O₂ is taken as no richer than at 1000 K and 1 bar, and all else is at 0 K. With the Fermi level less than 1.46 eV above the valence-band top, or less than 0.51 eV below the conduction-band bottom, its energy is below zero, so it would form until it had pushed the Fermi level back.", "Only the nearest neighbours are listed, so longer bonds may be left out. HSE06 often makes so wide a gap too narrow, by a few tenths of an eV or, in the widest, by over 2 eV, so levels may lie further from one edge or both than is given, and one just inside the true gap may be missed. The edges' error also passes into the formation energies of charged states, and of those with a shallow or localised carrier.", "The remaining notes are on the crystal's structure and ground state.", "The crystal's relaxation moved far from the starting structure."]}, "run_times": {"this_property": ["Our DFT code, r²SCAN single point, 5 runs: from 8 s (18 atoms, 45 k-points) to 75 s (72 atoms, 1 k-point, spin-polarised) on 4 vCPUs (Intel Xeon), summing to 3.3 min.", "Our DFT code, HSE06 single point (18 atoms, 24 k-points): 36 s on 16 vCPUs (AMD EPYC).", "Our DFT code, r²SCAN single point with band energies (18 atoms, 90 k-points, bands at 4 k-points): 16 s on 4 vCPUs (AMD EPYC).", "Our DFT code, r²SCAN DFPT Γ-point phonons, permittivity and Born charges with their ground state (18 atoms, 45 k-points, further k-points of its own for the field's response): 29 s on 16 vCPUs (AMD EPYC).", "pydefect, finite-size charge corrections, 10 runs: 2 s each on 4 vCPUs (Intel Xeon), summing to 20 s.", "Its runs, timed or not, include those on the perfect crystal, and any on an element, but not those behind its hull of competing phases."]}}